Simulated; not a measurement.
{"subject": "A step of wet etching: the Sn–O bond of Sn(OH)₃–OSn(OH)₃, attacked in water by HF₂⁻, with 6 further water molecules", "context": "The cluster is a free molecule that stands for one site of SnO₂, with no lattice to hold it. A metal starts with at most four neighbours here, fewer than it has in many solids, and so may react far more easily than its film. Its levels include its uptake of water, which is taken to be fast, so they aren't like for like with a nonmetal's. It can take up only the case's own few waters, which it shares with any second metal, so it may still have too few. The etchant is met in buffered and dilute HF. Clusters and etchants are crossed systematically, so this needn't be a workable etch, and one step's rate isn't a film's etch rate.", "cluster_smiles": "[OH][Sn]([OH])([OH])[O:2][Sn:1]([OH])([OH])[OH]", "etchant_smiles": "[F-:3].F", "numbered_atoms": "1 is the centre, 2 leaves it, and 3 or an atom like it attacks. Protons on N, O, S and halogens are free to move, so the names are of the starting forms.", "total_charge": -1, "method": {"search": "A learned potential (OrbMol-v2), with a correction for the solvent that we fitted to DFT, searched at random for the complexes, intermediates and saddles, with protons passing directly or by way of the other molecules. It kept only paths on which the named etchant breaks the named bond, though a water may bind the centre too, and which leave the cluster's other bonds whole. So an attack by another of the molecules, on another bond or on a capping group may be faster. It also left out structures with a further bridge to a metal, which can be much lower. Most of that search ran on a quicker network that we taught to copy the potential, which then refined the lowest. A second search tried more of the waters on each metal, and other ways of sharing them and their protons, at the minima and saddles of the likelier paths, and a third did so again at those that then seemed to decide the barrier. DFT converged those that seemed clearly lower, and ωB97M-V chose among them. B3LYP-D4 binds each of a metal's ligands about 10 kJ/mol more weakly than ωB97M-V. That, and its liking for H₃O⁺, were then allowed for in choosing those forms, the paths and the side wells. All structures are closed shells, so no path by way of radicals, or of the solid's own electrons and holes, was searched.", "structures_and_vibrations": "B3LYP-D4 in PySCF, in a C-PCM continuum of water with SMD's radii (but at least 2 Å for metals), then converged the lowest candidates, followed each saddle downhill to both its ends by relaxations in short steps, and gave the vibrations, by differences of its forces. Its basis is def2-SVP on H to F, and def2-TZVP on heavier atoms without the main groups' f functions, with diffuse functions on N, chalcogens and halogens. Every structure, vibration and energy here is from DFT or beyond. ", "energies": "Final energies are single points by PySCF, in the def2-TZVPD basis with density fitting, in SMD's continuum of water at 25 °C, with SMD18's radii for Br and I and at least 2 Å for each metal. Elements past Kr have def2's scalar-relativistic core potentials, and there is no other relativity, no spin–orbit coupling and no counterpoise correction. The second continuum is C-PCM, with 1.2 times the van der Waals radii (1.32 Å for H, and at least 2.4 Å for metals) and no surface tensions. The values in a vacuum are on the same structures. There most ions with two or more negative charges don't bind their last electrons, which only the basis holds in. CCSD(T) is a composite estimate of its basis limit in a vacuum, with ωB97M-V's solvation energy added: Hartree–Fock in quadruple zeta, MP2's correlation extrapolated from triple and quadruple zeta (both by PySCF), and Psi4's DLPNO-CCSD(T) less its local MP2 in triple zeta, with its normal cut-offs, but for a tight one on pairs and looser ones on triples. The bases are jun-cc-pV(n+d)Z for H, B to F and Al to Cl, cc-pwCVnZ for the d block, and aug-cc-pwCVnZ less its highest diffuse shell for the heavier p block, with core potentials from Cu on. The d block's outer cores and the heavier p block's d shells are correlated, and other cores are frozen. On 14 small reactions of ours, the local approximation was 0.014 eV (0.6% of their mean size) from canonical CCSD(T) on average, and at most 0.04 eV (3%), and bound every complex a little too weakly.", "charges_and_bond_orders": "Charges, Wiberg's bond orders (both in intrinsic atomic orbitals) and frontier levels are ωB97M-V's in SMD. Atoms are numbered by their lines in that point's own structure, and angles are in degrees.", "free_energies": "A free energy adds to each method's energy the zero-point and thermal terms of a rigid rotor and harmonic oscillator, with Grimme's free-rotor entropy for soft modes, at 1 mol/L. Each state is the lowest arrangement that was found for it, with no symmetry number or entropy of conformers, so values are for one bond. Changes of conformer and of hydrogen bonds, the moves of protons away from an intermediate's centre or within the reactants' and products' complexes, and a metal's uptake of water are all taken to be fast.", "barriers_and_rates": "The barrier is the largest rise in free energy along the path, from the separate reactants, their complex, or any intermediate that is reached before that rise's top. B3LYP-D4, with estimated thermal terms, judges which minima off the path are so reached. But where such a minimum seemed deep enough to raise the barrier, and its way in lay within about 30 kJ/mol of that top, ωB97M-V at 25 °C settles it for all methods. Every method's barrier is along the path that is lowest by ωB97M-V, which needn't be its own lowest. Rates are Eyring's, with no tunnelling or recrossing. The continuum is that of pure water at 25 °C at every temperature, which is a rough stand-in for a hot or concentrated bath, and its own entropy is counted in the energy. Bringing molecules together costs a gas's entropy here, so a barrier from the separate reactants probably grows too fast with temperature, by roughly 15 kJ/mol in 100 K, and these rates give no reliable activation energy."}, "known_errors": "These calculations missed their check against measurements, in every method. On 31 measured rates of molecules in water, ωB97M-V's barriers are 13 kJ/mol (17%) off on average, which is over a hundredfold in rate. It orders 49 of 53 clearly different pairs of molecules' rates rightly, but its differences are about as far off as the measured ones are large. Against 19 etch rates of Si, Ge and their compounds, each taken as one site's barrier, it's 27 kJ/mol (30%) off, and orders only 16 of 21 clear pairs rightly, so it doesn't predict selectivities. Its 22 activation energies are 30 kJ/mol (51%) too low on average. No molecule tested an oxidation, fluoride's attack on Si, or any bond of Si or Ge but Si–O, and nothing tested HfO₂, ZrO₂, a low-k film or any III–V compound but AlN. For metals, ωB97M-V's barriers are 15 kJ/mol (29%) too low on average for eight exchanges on dissolved Al and Ga. Against nine etch rates of metals' oxides they are 44 (54%) too low, and order only 8 of 14 clear pairs rightly. In our own tests, three new searches in place of the one, with an earlier and less thorough way of following them up, moved 102 barriers by 4 kJ/mol (6%) on average, 13 of them by over 10, and by at most 26. Converging and vibrating the structures again in a triple-zeta basis on every atom moved 21 smaller cases' barriers by 1.2 kJ/mol (1.4%) on average, and by at most 4. The forces leave out the grid's response. Adding it, on a finer grid, moved 34 structures' free energies by 0.3 kJ/mol on average (0.4% of a typical barrier), and by at most 3.", "separate_reactants": {"about": "The zero of every level is the cluster alone at 1 mol/L, and the etchant together with its waters at 1 mol/L, each in the continuum. Its metal has taken up no more water there, so the other levels include any that it then binds.", "cluster": {"centre": "Sn6", "centre's_charge": 2.04, "centre's_neighbours": [{"atoms": "Sn6–O5", "group": "O(Sn), which leaves", "length_ang": 1.967, "bond_order": 0.71, "charge": -1.03, "hydrogen_bonds_accepted": 0}, {"atoms": "Sn6–O7", "group": "OH", "length_ang": 1.975, "bond_order": 0.72, "charge": -0.91, "hydrogen_bonds_accepted": 0, "angle_from_the_leaving_atom": 105}, {"atoms": "Sn6–O8", "group": "OH", "length_ang": 1.995, "bond_order": 0.66, "charge": -0.9, "hydrogen_bonds_accepted": 1, "angle_from_the_leaving_atom": 103}, {"atoms": "Sn6–O9", "group": "OH", "length_ang": 1.979, "bond_order": 0.71, "charge": -0.91, "hydrogen_bonds_accepted": 0, "angle_from_the_leaving_atom": 114}], "highest_filled_eV": -11.376, "lowest_empty_eV": -0.592}, "etchant_with_its_waters": {"molecules": "HF₂⁻ + 6 H₂O", "highest_filled_eV": -11.17}}, "mechanism": "binding first: the metal takes a new group, beside its waters or in place of one, and the bond breaks afterwards", "lowest_path_found": [{"point": "the reactants' complex", "molecules": "Sn₂H₁₅O₁₁⁺ + 2 F⁻ + 2 H₂O", "free_energy_at_25_C_kJ_per_mol": {"ωB97M-V": -120.5, "PBE0-D3(BJ)": -106.5, "r²SCAN-D4": -137.7, "LC-ωPBE-D3(BJ)": -123.6, "ωB97M-V in C-PCM": -138.7}, "energy_without_thermal_terms_by_ωB97M-V_kJ_per_mol": -203.9, "centre": "Sn6", "centre's_charge": 1.95, "centre's_neighbours": [{"atoms": "Sn6–O5", "group": "OH(Sn), which leaves", "length_ang": 2.116, "bond_order": 0.43, "charge": -0.87, "hydrogen_bonds_accepted": 0}, {"atoms": "Sn6–O7", "group": "OH", "length_ang": 2.022, "bond_order": 0.61, "charge": -0.96, "hydrogen_bonds_accepted": 0, "angle_from_the_leaving_atom": 170}, {"atoms": "Sn6–O8", "group": "OH₂", "length_ang": 2.171, "bond_order": 0.37, "charge": -0.76, "hydrogen_bonds_accepted": 0, "angle_from_the_leaving_atom": 87}, {"atoms": "Sn6–O9", "group": "OH₂", "length_ang": 2.209, "bond_order": 0.35, "charge": -0.76, "hydrogen_bonds_accepted": 0, "angle_from_the_leaving_atom": 83}, {"atoms": "Sn6–O15", "group": "OH", "length_ang": 2.025, "bond_order": 0.6, "charge": -0.96, "hydrogen_bonds_accepted": 0, "angle_from_the_leaving_atom": 92}, {"atoms": "Sn6–O16", "group": "OH", "length_ang": 2.059, "bond_order": 0.52, "charge": -0.89, "hydrogen_bonds_accepted": 1, "angle_from_the_leaving_atom": 88}]}, {"point": "saddle 1", "what": "Between the two ends of its descents, Sn6–F10 forms and H19 moves from F10 to O3.", "unstable_mode_per_cm": "44i", "that_mode_mostly_changes": ["Sn6–F10"], "free_energy_at_25_C_kJ_per_mol": {"ωB97M-V": -72.1, "PBE0-D3(BJ)": -60.6, "r²SCAN-D4": -84.8, "LC-ωPBE-D3(BJ)": -73.4, "ωB97M-V in C-PCM": -90.9}, "energy_without_thermal_terms_by_ωB97M-V_kJ_per_mol": -151.7, "centre": "Sn6", "centre's_charge": 1.97, "centre's_neighbours": [{"atoms": "Sn6–O5", "group": "OH(Sn), which leaves", "length_ang": 2.14, "bond_order": 0.39, "charge": -0.84, "hydrogen_bonds_accepted": 0}, {"atoms": "Sn6–O7", "group": "OH", "length_ang": 2.015, "bond_order": 0.61, "charge": -0.88, "hydrogen_bonds_accepted": 1, "angle_from_the_leaving_atom": 81}, {"atoms": "Sn6–O8", "group": "OH", "length_ang": 2.034, "bond_order": 0.61, "charge": -0.96, "hydrogen_bonds_accepted": 0, "angle_from_the_leaving_atom": 171}, {"atoms": "Sn6–O9", "group": "OH", "length_ang": 2.013, "bond_order": 0.62, "charge": -0.91, "hydrogen_bonds_accepted": 1, "angle_from_the_leaving_atom": 85}, {"atoms": "Sn6–F10", "group": "FH", "length_ang": 3.236, "bond_order": 0.03, "charge": -0.6, "hydrogen_bonds_accepted": 1, "angle_from_the_leaving_atom": 87}, {"atoms": "Sn6–O16", "group": "OH", "length_ang": 2.015, "bond_order": 0.62, "charge": -0.91, "hydrogen_bonds_accepted": 1, "angle_from_the_leaving_atom": 90}], "other_changing_bonds": [{"atoms": "O3–H19", "length_ang": 1.295, "bond_order": 0.34}, {"atoms": "F10–H19", "length_ang": 1.07, "bond_order": 0.48}]}, {"point": "intermediate 1", "what": "an intermediate with the bond whole, and a new group other than water on the metal", "molecules": "Sn₂H₁₃O₁₀F + F⁻ + 3 H₂O", "free_energy_at_25_C_kJ_per_mol": {"ωB97M-V": -137.4, "PBE0-D3(BJ)": -115.8, "r²SCAN-D4": -148.4, "LC-ωPBE-D3(BJ)": -134.2, "ωB97M-V in C-PCM": -152.8}, "energy_without_thermal_terms_by_ωB97M-V_kJ_per_mol": -223.2, "centre": "Sn6", "centre's_charge": 1.98, "centre's_neighbours": [{"atoms": "Sn6–O5", "group": "OH(Sn), which leaves", "length_ang": 2.112, "bond_order": 0.42, "charge": -0.85, "hydrogen_bonds_accepted": 0}, {"atoms": "Sn6–O7", "group": "OH₂", "length_ang": 2.198, "bond_order": 0.33, "charge": -0.74, "hydrogen_bonds_accepted": 0, "angle_from_the_leaving_atom": 86}, {"atoms": "Sn6–O8", "group": "OH", "length_ang": 2.029, "bond_order": 0.61, "charge": -0.96, "hydrogen_bonds_accepted": 0, "angle_from_the_leaving_atom": 175}, {"atoms": "Sn6–O9", "group": "OH", "length_ang": 2.057, "bond_order": 0.53, "charge": -0.89, "hydrogen_bonds_accepted": 1, "angle_from_the_leaving_atom": 88}, {"atoms": "Sn6–F10", "group": "F", "length_ang": 2.039, "bond_order": 0.42, "charge": -0.66, "hydrogen_bonds_accepted": 1, "angle_from_the_leaving_atom": 89}, {"atoms": "Sn6–O16", "group": "OH", "length_ang": 2.043, "bond_order": 0.56, "charge": -0.91, "hydrogen_bonds_accepted": 1, "angle_from_the_leaving_atom": 86}]}, {"point": "saddle 2", "what": "Between the two ends of its descents, Sn6–F11 forms.", "unstable_mode_per_cm": "90i", "that_mode_mostly_changes": ["Sn6–F11"], "free_energy_at_25_C_kJ_per_mol": {"ωB97M-V": -96.1, "PBE0-D3(BJ)": -80.6, "r²SCAN-D4": -106.8, "LC-ωPBE-D3(BJ)": -95.3, "ωB97M-V in C-PCM": -116.7}, "energy_without_thermal_terms_by_ωB97M-V_kJ_per_mol": -179.7, "centre": "Sn6", "centre's_charge": 2.0, "centre's_neighbours": [{"atoms": "Sn6–O5", "group": "OH(Sn), which leaves", "length_ang": 2.105, "bond_order": 0.43, "charge": -0.87, "hydrogen_bonds_accepted": 0}, {"atoms": "Sn6–O8", "group": "OH", "length_ang": 2.001, "bond_order": 0.64, "charge": -0.91, "hydrogen_bonds_accepted": 1, "angle_from_the_leaving_atom": 95}, {"atoms": "Sn6–O9", "group": "OH", "length_ang": 2.014, "bond_order": 0.6, "charge": -0.87, "hydrogen_bonds_accepted": 1, "angle_from_the_leaving_atom": 85}, {"atoms": "Sn6–F10", "group": "F", "length_ang": 2.033, "bond_order": 0.45, "charge": -0.69, "hydrogen_bonds_accepted": 0, "angle_from_the_leaving_atom": 172}, {"atoms": "Sn6–F11", "group": "F", "length_ang": 3.029, "bond_order": 0.06, "charge": -0.68, "hydrogen_bonds_accepted": 3, "angle_from_the_leaving_atom": 84}, {"atoms": "Sn6–O15", "group": "OH", "length_ang": 1.997, "bond_order": 0.66, "charge": -0.94, "hydrogen_bonds_accepted": 0, "angle_from_the_leaving_atom": 89}]}, {"point": "intermediate 2", "what": "an intermediate with the bond whole, and a new group other than water on the metal", "molecules": "Sn₂H₁₁O₉F₂⁻ + 4 H₂O", "free_energy_at_25_C_kJ_per_mol": {"ωB97M-V": -164.4, "PBE0-D3(BJ)": -142.4, "r²SCAN-D4": -175.0, "LC-ωPBE-D3(BJ)": -161.5, "ωB97M-V in C-PCM": -188.3}, "energy_without_thermal_terms_by_ωB97M-V_kJ_per_mol": -249.2, "centre": "Sn6", "centre's_charge": 2.01, "centre's_neighbours": [{"atoms": "Sn6–O5", "group": "OH(Sn), which leaves", "length_ang": 2.13, "bond_order": 0.39, "charge": -0.87, "hydrogen_bonds_accepted": 0}, {"atoms": "Sn6–O8", "group": "OH", "length_ang": 2.041, "bond_order": 0.56, "charge": -0.9, "hydrogen_bonds_accepted": 1, "angle_from_the_leaving_atom": 91}, {"atoms": "Sn6–O9", "group": "OH", "length_ang": 2.067, "bond_order": 0.51, "charge": -0.87, "hydrogen_bonds_accepted": 1, "angle_from_the_leaving_atom": 88}, {"atoms": "Sn6–F10", "group": "F", "length_ang": 2.043, "bond_order": 0.42, "charge": -0.66, "hydrogen_bonds_accepted": 1, "angle_from_the_leaving_atom": 86}, {"atoms": "Sn6–F11", "group": "F", "length_ang": 2.025, "bond_order": 0.46, "charge": -0.69, "hydrogen_bonds_accepted": 0, "angle_from_the_leaving_atom": 175}, {"atoms": "Sn6–O16", "group": "OH", "length_ang": 2.057, "bond_order": 0.52, "charge": -0.91, "hydrogen_bonds_accepted": 1, "angle_from_the_leaving_atom": 89}]}, {"point": "saddle 3", "what": "Between the two ends of its descents, H26 moves from O7 to O5.", "unstable_mode_per_cm": "655i", "that_mode_mostly_changes": ["O7–H26", "O5–H26"], "free_energy_at_25_C_kJ_per_mol": {"ωB97M-V": -104.3, "PBE0-D3(BJ)": -90.4, "r²SCAN-D4": -127.0, "LC-ωPBE-D3(BJ)": -104.3, "ωB97M-V in C-PCM": -119.7}, "energy_without_thermal_terms_by_ωB97M-V_kJ_per_mol": -182.3, "centre": "Sn6", "centre's_charge": 2.0, "centre's_neighbours": [{"atoms": "Sn6–O5", "group": "OH₂(Sn), which leaves", "length_ang": 2.281, "bond_order": 0.28, "charge": -0.75, "hydrogen_bonds_accepted": 0}, {"atoms": "Sn6–O8", "group": "OH", "length_ang": 2.025, "bond_order": 0.6, "charge": -0.96, "hydrogen_bonds_accepted": 0, "angle_from_the_leaving_atom": 88}, {"atoms": "Sn6–O9", "group": "OH", "length_ang": 2.025, "bond_order": 0.59, "charge": -0.93, "hydrogen_bonds_accepted": 1, "angle_from_the_leaving_atom": 86}, {"atoms": "Sn6–F10", "group": "F", "length_ang": 2.022, "bond_order": 0.46, "charge": -0.69, "hydrogen_bonds_accepted": 0, "angle_from_the_leaving_atom": 175}, {"atoms": "Sn6–F11", "group": "F", "length_ang": 2.03, "bond_order": 0.44, "charge": -0.69, "hydrogen_bonds_accepted": 0, "angle_from_the_leaving_atom": 86}, {"atoms": "Sn6–O16", "group": "OH", "length_ang": 2.078, "bond_order": 0.49, "charge": -0.88, "hydrogen_bonds_accepted": 1, "angle_from_the_leaving_atom": 91}], "other_changing_bonds": [{"atoms": "O5–H26", "length_ang": 1.18, "bond_order": 0.45}, {"atoms": "O7–H26", "length_ang": 1.252, "bond_order": 0.38}]}, {"point": "intermediate 3", "what": "an intermediate with the bond whole, and a new group other than water on the metal", "molecules": "Sn₂H₁₁O₉F₂⁻ + 4 H₂O", "free_energy_at_25_C_kJ_per_mol": {"ωB97M-V": -109.5, "PBE0-D3(BJ)": -89.5, "r²SCAN-D4": -123.5, "LC-ωPBE-D3(BJ)": -104.5, "ωB97M-V in C-PCM": -130.5}, "energy_without_thermal_terms_by_ωB97M-V_kJ_per_mol": -192.7, "centre": "Sn6", "centre's_charge": 2.0, "centre's_neighbours": [{"atoms": "Sn6–O5", "group": "OH₂(Sn), which leaves", "length_ang": 2.326, "bond_order": 0.25, "charge": -0.7, "hydrogen_bonds_accepted": 0}, {"atoms": "Sn6–O8", "group": "OH", "length_ang": 2.042, "bond_order": 0.57, "charge": -0.92, "hydrogen_bonds_accepted": 1, "angle_from_the_leaving_atom": 86}, {"atoms": "Sn6–O9", "group": "OH", "length_ang": 2.037, "bond_order": 0.57, "charge": -0.9, "hydrogen_bonds_accepted": 1, "angle_from_the_leaving_atom": 86}, {"atoms": "Sn6–F10", "group": "F", "length_ang": 2.016, "bond_order": 0.46, "charge": -0.69, "hydrogen_bonds_accepted": 0, "angle_from_the_leaving_atom": 175}, {"atoms": "Sn6–F11", "group": "F", "length_ang": 2.022, "bond_order": 0.45, "charge": -0.69, "hydrogen_bonds_accepted": 0, "angle_from_the_leaving_atom": 84}, {"atoms": "Sn6–O16", "group": "OH", "length_ang": 2.048, "bond_order": 0.54, "charge": -0.89, "hydrogen_bonds_accepted": 1, "angle_from_the_leaving_atom": 90}]}, {"point": "held point 1", "what": "No clearly lower saddle was found for this part, in which Sn6–O5 breaks. So B3LYP-D4 held that bond at a series of lengths, and relaxed each structure from its neighbour, starting from an arrangement that the learned potential had searched for. This is that scan's highest point.", "scan's_lengths_ang": [2.43, 2.59, 2.75], "scan's_B3LYP-D4_energies_above_a_minimum_with_the_bond_whole_kJ_per_mol": [12.0, 11.3, 11.8], "free_energy_at_25_C_kJ_per_mol": {"ωB97M-V": -108.9, "PBE0-D3(BJ)": -86.5, "r²SCAN-D4": -121.4, "LC-ωPBE-D3(BJ)": -102.6, "ωB97M-V in C-PCM": -125.3}, "energy_without_thermal_terms_by_ωB97M-V_kJ_per_mol": -187.9, "centre": "Sn6", "centre's_charge": 1.99, "centre's_neighbours": [{"atoms": "Sn6–O5", "group": "OH₂(Sn), which leaves", "length_ang": 2.434, "bond_order": 0.21, "charge": -0.7, "hydrogen_bonds_accepted": 0}, {"atoms": "Sn6–O8", "group": "OH", "length_ang": 2.014, "bond_order": 0.62, "charge": -0.94, "hydrogen_bonds_accepted": 1, "angle_from_the_leaving_atom": 79}, {"atoms": "Sn6–O9", "group": "OH", "length_ang": 2.031, "bond_order": 0.57, "charge": -0.9, "hydrogen_bonds_accepted": 1, "angle_from_the_leaving_atom": 82}, {"atoms": "Sn6–F10", "group": "F", "length_ang": 2.059, "bond_order": 0.39, "charge": -0.64, "hydrogen_bonds_accepted": 1, "angle_from_the_leaving_atom": 93}, {"atoms": "Sn6–F11", "group": "F", "length_ang": 2.025, "bond_order": 0.45, "charge": -0.69, "hydrogen_bonds_accepted": 0, "angle_from_the_leaving_atom": 84}, {"atoms": "Sn6–O16", "group": "OH", "length_ang": 2.022, "bond_order": 0.61, "charge": -0.97, "hydrogen_bonds_accepted": 0, "angle_from_the_leaving_atom": 177}], "other_imaginary_modes_counted_as_real_per_cm": ["25i"]}, {"point": "the products' complex", "molecules": "SnH₈O₆ + SnH₅O₄F₂⁻ + 3 H₂O", "free_energy_at_25_C_kJ_per_mol": {"ωB97M-V": -147.2, "PBE0-D3(BJ)": -126.0, "r²SCAN-D4": -158.1, "LC-ωPBE-D3(BJ)": -145.6, "ωB97M-V in C-PCM": -167.6}, "energy_without_thermal_terms_by_ωB97M-V_kJ_per_mol": -225.6, "centre": "Sn6", "centre's_charge": 2.01, "centre's_neighbours": [{"atoms": "Sn6–O5", "group": "OH₂(Sn), which leaves", "length_ang": 3.905, "bond_order": 0, "charge": -0.74, "hydrogen_bonds_accepted": 0}, {"atoms": "Sn6–O8", "group": "OH", "length_ang": 2.031, "bond_order": 0.59, "charge": -0.97, "hydrogen_bonds_accepted": 0}, {"atoms": "Sn6–O9", "group": "OH", "length_ang": 2.078, "bond_order": 0.48, "charge": -0.86, "hydrogen_bonds_accepted": 2}, {"atoms": "Sn6–F10", "group": "F", "length_ang": 2.031, "bond_order": 0.44, "charge": -0.7, "hydrogen_bonds_accepted": 0}, {"atoms": "Sn6–F11", "group": "F", "length_ang": 2.026, "bond_order": 0.45, "charge": -0.69, "hydrogen_bonds_accepted": 0}, {"atoms": "Sn6–O15", "group": "OH", "length_ang": 2.047, "bond_order": 0.54, "charge": -0.89, "hydrogen_bonds_accepted": 1}, {"atoms": "Sn6–O16", "group": "OH₂", "length_ang": 2.173, "bond_order": 0.35, "charge": -0.75, "hydrogen_bonds_accepted": 0}]}], "barrier": {"at_25_C_kJ_per_mol": {"ωB97M-V": 60.1, "PBE0-D3(BJ)": 55.9, "r²SCAN-D4": 53.6, "LC-ωPBE-D3(BJ)": 58.9, "ωB97M-V in C-PCM": 68.5}, "range_over_the_methods_kJ_per_mol": 14.9, "that_range_as_percent_of_ωB97M-V's_barrier": 25, "by_ωB97M-V_it_runs": "from intermediate 2 to saddle 3", "its_parts_by_ωB97M-V_kJ_per_mol": {"energy_in_a_vacuum": 114.1, "the_continuum": -47.3, "zero_point_energy": -9.0, "thermal_enthalpy": -2.1, "minus_T_times_entropy": 4.4}, "the_same_rise_by_the_structures'_B3LYP-D4_kJ_per_mol": 55.0}, "rates": [{"celsius": 25, "barrier_by_ωB97M-V_kJ_per_mol": 60.1, "log10_of_the_rate_per_second_with_1_mol_per_L_of_etchant": {"ωB97M-V": 2.3, "PBE0-D3(BJ)": 3.0, "r²SCAN-D4": 3.4, "LC-ωPBE-D3(BJ)": 2.5, "ωB97M-V in C-PCM": 0.8}}, {"celsius": 80, "barrier_by_ωB97M-V_kJ_per_mol": 61.1, "log10_of_the_rate_per_second_with_1_mol_per_L_of_etchant": {"ωB97M-V": 3.8, "PBE0-D3(BJ)": 4.7, "r²SCAN-D4": 5.0, "LC-ωPBE-D3(BJ)": 4.2, "ωB97M-V in C-PCM": 2.6}}], "another_path": {"mechanism": "binding first: the metal takes a new group, beside its waters or in place of one, and the bond breaks afterwards", "points": ["the reactants' complex", "saddle 1", "intermediate 1", "saddle 2", "intermediate 2", {"point": "saddle 4", "what": "Between the two ends of its descents, Sn6–O5 breaks.", "unstable_mode_per_cm": "44i", "that_mode_mostly_changes": ["O5–Sn6"], "free_energy_at_25_C_kJ_per_mol": {"ωB97M-V": -99.3, "PBE0-D3(BJ)": -82.4, "r²SCAN-D4": -108.1, "LC-ωPBE-D3(BJ)": -97.1, "ωB97M-V in C-PCM": -123.7}, "energy_without_thermal_terms_by_ωB97M-V_kJ_per_mol": -177.4, "centre": "Sn6", "centre's_charge": 2.06, "centre's_neighbours": [{"atoms": "Sn6–O5", "group": "OH(Sn), which leaves", "length_ang": 3.423, "bond_order": 0, "charge": -0.91, "hydrogen_bonds_accepted": 1}, {"atoms": "Sn6–O8", "group": "OH", "length_ang": 2.036, "bond_order": 0.56, "charge": -0.9, "hydrogen_bonds_accepted": 1, "angle_from_the_leaving_atom": 86}, {"atoms": "Sn6–O9", "group": "OH", "length_ang": 2.005, "bond_order": 0.62, "charge": -0.88, "hydrogen_bonds_accepted": 2, "angle_from_the_leaving_atom": 60}, {"atoms": "Sn6–F10", "group": "F", "length_ang": 2.017, "bond_order": 0.47, "charge": -0.68, "hydrogen_bonds_accepted": 0, "angle_from_the_leaving_atom": 92}, {"atoms": "Sn6–F11", "group": "F", "length_ang": 1.982, "bond_order": 0.52, "charge": -0.65, "hydrogen_bonds_accepted": 0, "angle_from_the_leaving_atom": 175}, {"atoms": "Sn6–O16", "group": "OH", "length_ang": 2.01, "bond_order": 0.61, "charge": -0.88, "hydrogen_bonds_accepted": 1, "angle_from_the_leaving_atom": 72}], "other_imaginary_modes_counted_as_real_per_cm": ["8i"]}, "the products' complex"], "barrier_at_25_C_kJ_per_mol": {"ωB97M-V": 65.1, "PBE0-D3(BJ)": 60.0, "r²SCAN-D4": 66.8, "LC-ωPBE-D3(BJ)": 64.4, "ωB97M-V in C-PCM": 64.6}}, "net_reaction": {"about": "That bond's reaction with the neutral reagent, between separate molecules in the continuum with no explicit water, each at 1 mol/L but for water, which is pure. Against eight measured equilibria, ωB97M-V's net reactions are 28 kJ/mol (109%) too favourable for the four in which HF replaces a borate's OH, and 6 (47%) off on average for the rest. Against the NBS tables (Wagman et al., J. Phys. Chem. Ref. Data 11, Suppl. 2, 1982), ωB97M-V in SMD hydrates a lone HF 14 kJ/mol (43%) too weakly, and a water 4 kJ/mol (16%) too strongly, which by itself makes the side with HF too high.", "smiles": "F + [OH][Sn]([OH])([OH])[O][Sn]([OH])([OH])[OH] >> [OH][Sn]([OH])([OH])[F] + [OH][Sn]([OH])([OH])[OH]", "free_energy_at_25_C_kJ_per_mol": {"ωB97M-V": -36.4, "PBE0-D3(BJ)": -34.4, "r²SCAN-D4": -37.4, "LC-ωPBE-D3(BJ)": -36.9, "CCSD(T)": -28.8, "ωB97M-V in C-PCM": -29.8}, "energy_without_thermal_terms_by_ωB97M-V_kJ_per_mol": -13.9}, "other_saddles_or_held_points": {"about": "These are the structures' own B3LYP-D4 energies, with no thermal terms, above the reactants' complex. None is on the paths above.", "list": [{"between": ["the products' complex", "intermediate 1"], "is_a_saddle": false, "energy_kJ_per_mol": 35.8, "changing_bonds_ang": ["O–Sn 2.99"]}, {"between": ["intermediate 1", "an intermediate with the bond whole, and a new group other than water on the metal"], "is_a_saddle": true, "energy_kJ_per_mol": 40.9, "changing_bonds_ang": ["O–H 1.20", "O–H 1.24"]}, {"between": ["the products' complex", "an intermediate with the bond whole, and a new group other than water on the metal"], "is_a_saddle": false, "energy_kJ_per_mol": 46.5, "changing_bonds_ang": ["O–Sn 3.65"]}]}, "starts_in_the_search": 9996, "series": ["M(OH)₃–OM(OH)₃, in which what changes is the element M", "Sn(OH)₃ bound to a metal through O, in which what changes is the group that leaves", "Sn(OH)₃–OSn(OH)₃ with each etchant"], "structures_ang": {"the separate cluster": ["O -0.421 2.334 -2.634", "Sn 0.180 0.632 -1.827", "O -1.184 -0.805 -1.900", "O 1.748 0.266 -2.974", "O 0.705 0.895 0.064", "Sn 0.072 -0.106 1.635", "O -0.636 1.274 2.857", "O -1.339 -1.302 0.886", "O 1.493 -1.067 2.622", "H -1.204 2.687 -2.177", "H -1.347 -1.128 -0.982", "H 2.152 -0.593 -2.761", "H -0.697 0.946 3.771", "H -1.331 -2.187 1.290", "H 1.810 -1.846 2.132"], "the reactants' complex": ["O 2.163 -1.585 1.686", "Sn -0.020 -1.445 1.397", "O 0.109 0.401 2.270", "O -0.379 -2.291 3.204", "O 0.484 -0.555 -0.456", "Sn 1.755 1.035 -1.031", "O 2.691 2.766 -1.495", "O 0.863 2.179 0.585", "O -0.015 1.677 -2.186", "F -1.149 -0.567 -2.458", "F -1.244 3.093 -0.479", "O -2.945 -1.959 -1.282", "O -2.089 -0.999 0.999", "O -2.838 1.502 0.811", "O 2.428 0.013 -2.644", "O 3.135 0.311 0.315", "O -0.131 -3.244 0.475", "H 2.541 -2.428 1.383", "H 0.021 2.636 0.260", "H -0.489 -3.251 3.114", "H -0.199 -0.696 -1.174", "H 0.568 1.529 1.315", "H -0.563 0.850 -2.392", "H 0.620 0.367 3.094", "H -0.595 2.271 -1.608", "H -2.307 -1.414 -1.831", "H -2.326 -0.015 0.947", "H 3.509 1.017 0.867", "H -2.457 -1.415 0.153", "H -2.947 1.897 1.689", "H -3.829 -1.629 -1.502", "H 2.053 -0.881 -2.667", "H 2.637 -0.832 1.154", "H 3.131 2.693 -2.356", "H 0.045 -3.153 -0.475", "H -2.232 2.123 0.316"], "saddle 1": ["O 2.015 0.341 1.881", "Sn -0.134 0.009 1.853", "O -0.351 2.075 1.779", "O -0.177 -0.088 3.873", "O 0.171 -0.160 -0.220", "Sn 0.874 1.090 -1.808", "O 2.383 1.370 -0.501", "O 1.797 2.324 -3.136", "O 0.863 -0.603 -2.897", "F -0.112 3.597 -0.015", "F 2.851 -1.983 2.049", "O -0.562 -3.570 -0.029", "O -2.074 -0.438 1.454", "O -1.389 -2.029 -2.115", "O -2.886 0.089 -1.136", "O -0.965 1.897 -1.972", "O 0.384 -2.085 1.941", "H 2.280 0.762 1.008", "H -0.207 2.895 0.787", "H -0.166 0.796 4.270", "H -0.426 -0.839 -0.580", "H 1.177 2.589 -3.834", "H 1.117 -0.425 -3.817", "H -2.241 0.778 -1.426", "H -0.893 -3.030 -0.793", "H -1.331 -4.072 0.280", "H -2.650 -0.226 2.206", "H 2.490 -0.571 1.944", "H -0.636 -1.579 -2.564", "H -2.017 -1.306 -1.864", "H 0.040 2.500 2.560", "H -2.658 -0.068 -0.187", "H -0.975 2.679 -1.383", "H 2.968 2.101 -0.757", "H 1.410 -2.184 1.971", "H 0.032 -2.637 1.177"], "intermediate 1": ["O -1.375 -1.582 1.480", "Sn -2.046 -0.669 -0.395", "O -2.364 0.547 -1.995", "O -1.836 -2.457 -1.309", "O 0.012 -0.189 -0.610", "Sn 1.782 -1.342 -0.635", "O 2.511 0.057 0.895", "O 3.579 -2.285 -0.636", "O 0.998 -2.434 0.921", "F 0.897 -2.578 -1.994", "F -1.245 0.358 3.098", "O -0.348 3.001 0.210", "O -3.969 -1.076 0.105", "O 0.861 2.094 -2.066", "O 0.927 1.555 2.232", "O 2.412 -0.051 -2.089", "O -2.178 1.144 0.877", "H -0.444 -1.964 1.333", "H -3.309 0.747 -2.077", "H -0.917 -2.574 -1.622", "H 0.128 0.648 -1.108", "H 3.600 -2.975 0.045", "H 0.948 -3.375 0.690", "H -1.881 0.933 1.821", "H -0.545 3.949 0.188", "H 0.102 2.784 -0.642", "H -4.391 -0.299 0.502", "H -1.291 -0.895 2.218", "H 0.386 2.129 -2.910", "H 1.556 1.383 -2.169", "H 3.113 -0.353 1.538", "H 1.839 0.624 1.435", "H 3.378 0.034 -2.083", "H 0.146 1.074 2.616", "H -1.571 1.873 0.570", "H 0.534 2.164 1.567"], "saddle 2": ["O 1.660 1.253 -2.719", "Sn 0.572 -0.162 -1.756", "O 2.381 -0.880 -0.790", "O 0.845 -1.584 -3.182", "O 0.360 1.118 -0.050", "Sn 0.860 1.104 1.995", "O -3.067 1.011 1.200", "O -0.852 0.245 2.576", "O 2.676 0.516 1.353", "F 1.593 0.992 3.888", "F 0.430 -1.884 1.750", "O -3.080 -1.251 -0.287", "O -1.230 0.553 -2.423", "O 2.270 -3.197 0.477", "O 0.631 3.088 2.023", "O -1.856 2.533 -0.796", "O -0.482 -1.614 -0.558", "H 0.817 3.444 2.907", "H 2.603 -0.342 0.040", "H 0.345 -2.385 -2.961", "H -0.383 1.752 -0.215", "H -0.683 -0.711 2.403", "H 3.207 0.149 2.078", "H 2.349 -1.829 -0.460", "H -3.153 -0.410 0.242", "H -3.481 -1.045 -1.145", "H -1.746 1.902 -1.562", "H 2.597 1.006 -2.754", "H 1.844 -3.938 0.020", "H 1.562 -2.801 1.056", "H -2.264 0.765 1.727", "H -1.201 0.688 -3.383", "H -1.784 3.430 -1.153", "H -2.737 1.668 0.551", "H -1.475 -1.460 -0.486", "H -0.127 -1.724 0.396"], "intermediate 2": ["O 2.023 1.074 -2.040", "Sn 0.715 -0.442 -1.670", "O 2.325 -1.556 -0.727", "O 1.117 -1.603 -3.282", "O 0.364 0.469 0.190", "Sn 0.660 -0.122 2.216", "O -3.203 0.577 1.024", "O -1.185 0.579 2.738", "O 2.512 -0.853 1.658", "F 1.507 1.722 2.463", "F 1.070 -0.560 4.149", "O -2.958 -1.032 -1.215", "O -0.987 0.452 -2.401", "O 3.033 2.393 0.195", "O -1.580 2.296 -0.468", "O -0.085 -1.983 1.757", "O -0.519 -2.047 -0.803", "H -2.296 1.835 0.021", "H 2.468 -1.295 0.282", "H 0.441 -1.476 -3.966", "H -0.284 1.213 0.092", "H -1.127 1.436 3.188", "H 3.196 -0.170 1.737", "H 2.207 -2.520 -0.763", "H -3.119 -0.516 -0.390", "H -2.449 -0.409 -1.785", "H -0.905 0.661 -3.345", "H 2.697 0.806 -2.683", "H 2.661 1.895 -0.571", "H 2.468 2.156 0.956", "H -4.026 0.749 1.503", "H -1.497 1.782 -1.306", "H -0.904 -2.166 2.244", "H -2.477 0.544 1.713", "H -1.486 -1.809 -0.918", "H -0.377 -2.082 0.207"], "saddle 3": ["O 0.943 -2.452 -0.535", "Sn -0.754 -1.179 -1.086", "O -1.862 -2.821 -1.538", "O 0.100 -0.936 -2.935", "O 0.656 0.518 -0.376", "Sn 1.952 0.559 1.501", "O -0.948 2.334 -0.322", "O 3.561 0.700 0.281", "O 0.216 0.373 2.527", "F 3.014 0.729 3.213", "F 1.733 2.575 1.426", "O -3.474 0.202 1.662", "O -2.138 0.294 -1.447", "O -1.677 2.272 2.230", "O 1.966 0.937 -2.660", "O 2.225 -1.498 1.387", "O -1.296 -1.233 0.880", "H 1.873 -1.927 2.182", "H -1.778 -3.045 -2.478", "H 0.395 -1.788 -3.296", "H 1.256 0.729 -1.154", "H 3.690 1.624 0.015", "H -0.349 -0.261 2.020", "H 2.857 0.557 -2.634", "H -3.992 0.403 0.868", "H -0.051 1.460 -0.308", "H -1.616 1.743 -0.779", "H 1.559 -2.614 -1.269", "H -2.431 1.650 2.110", "H -0.921 1.657 2.437", "H -2.719 -0.352 1.334", "H 1.368 0.195 -2.948", "H 1.512 -2.076 0.268", "H -1.260 2.410 0.631", "H -1.357 -2.149 1.195", "H -2.252 0.411 -2.403"], "intermediate 3": ["O 0.484 -2.134 0.071", "Sn -1.059 -1.281 -1.173", "O -1.397 -3.054 -2.096", "O 0.487 -0.755 -2.387", "O -0.429 0.812 0.012", "Sn 1.445 1.251 1.317", "O -2.665 0.969 1.363", "O 2.124 2.337 -0.274", "O 0.487 0.195 2.772", "F 2.982 1.773 2.514", "F 0.408 2.897 1.867", "O -0.578 -2.222 2.497", "O -2.329 -0.050 -2.176", "O 2.972 0.127 -1.912", "O -0.054 2.714 -1.764", "O 2.302 -0.502 0.698", "O -2.387 -1.484 0.373", "H 1.257 -1.475 0.294", "H -2.173 -3.494 -1.715", "H 0.152 -0.202 -3.111", "H -0.426 1.517 -0.712", "H 2.609 1.751 -0.888", "H -0.102 0.779 3.274", "H -0.518 3.539 -1.553", "H -0.177 -1.324 2.685", "H -1.257 1.004 0.562", "H -3.174 0.022 -1.705", "H 0.121 -2.363 0.973", "H 3.599 -0.307 -2.509", "H 2.070 -0.232 -2.141", "H -2.769 0.030 1.041", "H 0.823 2.774 -1.294", "H 2.769 -0.363 -0.156", "H -3.351 1.479 0.906", "H -1.979 -1.910 1.151", "H -0.268 -2.818 3.194"], "held point 1": ["O -0.052 -2.284 0.689", "Sn -0.857 -1.275 -1.079", "O -1.278 -3.064 -1.938", "O 1.036 -1.059 -1.791", "O -0.164 0.684 0.061", "Sn 1.922 0.849 1.305", "O -1.062 -1.462 2.959", "O 2.586 0.889 -0.595", "O 0.671 0.561 2.880", "F 2.172 -1.194 1.340", "F 1.495 2.828 1.325", "O -0.240 1.555 -4.119", "O -1.599 -0.116 -2.576", "O -2.360 1.206 1.392", "O 0.574 2.503 -1.678", "O 3.687 1.057 2.269", "O -2.591 -1.039 -0.013", "H 0.878 -1.977 0.880", "H -0.983 -3.795 -1.374", "H 1.437 -1.927 -1.956", "H -0.036 1.407 -0.643", "H 2.140 0.150 -1.080", "H 0.219 1.394 3.093", "H 0.365 2.217 -2.601", "H 0.441 1.048 -4.585", "H -0.931 0.992 0.643", "H -2.520 0.137 -2.409", "H -0.543 -2.058 1.544", "H -2.622 0.336 0.980", "H -2.253 1.017 2.337", "H -0.814 -2.034 3.700", "H 1.470 2.145 -1.489", "H 3.780 1.952 2.631", "H -0.424 -0.693 2.990", "H -2.782 -1.831 0.513", "H -0.764 0.880 -3.603"], "the products' complex": ["O 1.588 0.024 -2.943", "Sn 0.291 -1.134 -1.844", "O 1.617 -1.175 -0.272", "O 0.934 -2.961 -2.482", "O -0.555 0.748 -1.030", "Sn -0.574 0.155 2.830", "O 1.290 2.514 -0.128", "O -0.333 2.092 3.391", "O -1.825 0.651 1.245", "F 0.673 -0.515 4.285", "F -2.156 -0.131 4.063", "O -3.458 -0.967 -0.144", "O -1.254 -1.110 -3.170", "O 3.187 1.851 -1.879", "O -0.642 -1.758 2.106", "O 1.209 0.487 1.632", "O -1.042 -2.088 -0.408", "H 1.198 0.281 -3.793", "H 1.363 -0.213 0.895", "H -0.886 2.288 4.163", "H 0.120 1.447 -0.826", "H 2.621 1.142 -2.303", "H -2.192 1.539 1.379", "H -1.075 0.664 -0.164", "H -4.044 -1.491 0.423", "H -2.983 -0.345 0.469", "H -1.746 -0.278 -3.098", "H 1.140 3.468 -0.057", "H 0.501 -3.199 -3.316", "H 3.938 1.381 -1.487", "H 2.073 2.379 -0.732", "H 0.046 -2.308 2.509", "H 1.234 1.352 1.144", "H 2.525 -1.042 -0.586", "H -1.986 -1.768 -0.453", "H -0.799 -1.978 0.579"], "saddle 4": ["O 1.746 0.030 -2.466", "Sn 0.262 -0.752 -1.282", "O 1.820 -1.363 0.203", "O 0.597 -2.570 -2.126", "O 0.079 0.999 -0.252", "Sn 0.107 0.451 3.128", "O 3.961 -1.058 -1.433", "O -0.449 -1.457 2.689", "O -1.562 1.086 2.216", "F 0.621 2.367 3.495", "F -0.047 0.164 5.082", "O -3.277 -0.342 0.631", "O -1.341 -0.298 -2.485", "O -3.370 1.189 -1.646", "O 1.246 2.903 -1.726", "O 1.950 0.091 2.408", "O -1.075 -1.723 0.167", "H 1.734 1.004 -2.407", "H 1.891 -0.775 1.014", "H 0.192 -3.270 -1.591", "H -0.707 1.040 0.322", "H 0.206 -2.100 3.005", "H -1.678 2.045 2.320", "H 0.599 3.269 -2.347", "H -2.764 0.220 1.258", "H -3.423 0.235 -0.159", "H -1.598 -1.062 -3.024", "H 3.251 -0.563 -1.932", "H -4.123 1.046 -2.238", "H -2.625 0.638 -2.025", "H 4.584 -0.380 -1.133", "H 0.719 2.312 -1.126", "H 2.481 0.902 2.351", "H 2.708 -1.334 -0.243", "H -1.968 -1.257 0.227", "H -0.746 -1.688 1.124"]}, "run_times": ["search by a learned potential (OrbMol-v2) plus a model of solvation (36 atoms): 969 s on 32 vCPUs (Intel Xeon).", "convergence of saddles, with the descents to their ends, by B3LYP-D4 in C-PCM water, in PySCF, 11 runs (36 atoms): 797 to 2,323 s each on 16 vCPUs (AMD EPYC, Intel Xeon).", "relaxation of the lowest candidates by B3LYP-D4 in C-PCM water, in PySCF, 9 runs (36 atoms): 253 to 1,345 s each on 16 vCPUs (AMD EPYC, Intel Xeon).", "search by a learned potential (OrbMol-v2) plus a model of solvation, 7 runs (15 to 36 atoms): 139 to 2,723 s each on 16 vCPUs (AMD EPYC, Intel Xeon).", "vibrations by B3LYP-D4 in C-PCM water, in PySCF, 28 runs (36 atoms): 922 to 2,447 s each on 32 vCPUs (AMD EPYC, Intel Xeon).", "def2-TZVPD single points in PySCF, in four functionals in SMD water, and in ωB97M-V also in C-PCM and a vacuum, 20 runs (36 atoms): 781 to 1,472 s each on 16 vCPUs (AMD EPYC, Intel Xeon).", "relaxed scan of a bond by B3LYP-D4 in C-PCM water, in PySCF, 2 runs (36 atoms): 630 to 1,351 s each on 16 vCPUs (AMD EPYC, Intel Xeon).", "relaxation of the lowest candidates by B3LYP-D4 in C-PCM water, in PySCF (15 atoms): 288 s on 8 vCPUs (AMD EPYC).", "vibrations by B3LYP-D4 in C-PCM water, in PySCF, 3 runs (15 to 21 atoms): 254 to 367 s each on 16 vCPUs (AMD EPYC, Intel Xeon).", "relaxation of the lowest candidates by B3LYP-D4 in C-PCM water, in PySCF, 5 runs (2 to 21 atoms): 12 to 281 s each on 4 vCPUs (AMD EPYC).", "def2-TZVPD single points in PySCF, in four functionals in SMD water, and in ωB97M-V also in C-PCM and a vacuum, 6 runs (2 to 21 atoms): 11 to 378 s each on 4 vCPUs (AMD EPYC).", "search by a learned potential (OrbMol-v2) plus a model of solvation, 3 runs (2 to 9 atoms): 11 to 213 s each on 4 vCPUs (AMD EPYC).", "vibrations by B3LYP-D4 in C-PCM water, in PySCF, 3 runs (2 to 9 atoms): 7 to 149 s each on 4 vCPUs (AMD EPYC, Intel Xeon)."]}